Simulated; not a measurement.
{"formula": "Cu5O4(PO4)2", "space_group": "Pc", "property": "relaxed structure and formation energy", "method": {"name": "r²SCAN", "program": "dft", "known_error": "On oxides and halides in our tests, it missed measured formation enthalpies by 0.07 eV per atom and volumes by 1% on average. Its competing phases and elements may have used any of our builds. Put on one zero, their energies agreed within 0.13 meV per atom in nine of ten, but about one magnetic run in fifty ended in another state."}, "notes": ["A learned potential took the relaxation's first steps, and DFT finished it. No distortion of lower symmetry was looked for, except any that an order of spins or orbitals brings, so the crystal may be unstable against one.", "The hull is built from a list of measured and predicted phases of these elements, in the same method. Most of those were relaxed by a learned potential and then loosely by DFT, which in a few left the potential's cell as it was.", "In our tests the cohesive energies of 22 transition metals missed by 0.4 eV per atom on average, and a compound carries its elements' errors in proportion.", "A label such as Cu1 counts that element's sites, in the structure's order.", "The formation energy is relative to fcc Cu, black P (measured enthalpies usually start from red P or else from white P, which lies higher) and O₂ molecules.", "Its gap is called direct or indirect in the zone of the magnetic cell, which is twice as large as the crystal's primitive cell and folds its bands.", "r²SCAN can choose the wrong magnetic order, or give one to a crystal that really has none."], "caution": "Some of these results are doubtful; see the notes after them.", "structure": {"cell": {"a": 4.514, "b": 5.806, "c": 15.781, "beta": 95.07}, "sites": [["Cu", "2a", 0, 0.0922, 0], ["Cu", "2a", 0.0165, 0.2616, 0.7553], ["Cu", "2a", 0.022, 0.406, 0.5158], ["Cu", "2a", 0.0658, 0.2193, 0.1715], ["Cu", "2a", 0.9671, 0.2515, 0.3395], ["P", "2a", 0.4993, 0.1672, 0.6193], ["P", "2a", 0.5217, 0.3659, 0.9002], ["O", "2a", 0.1439, 0.145, 0.4424], ["O", "2a", 0.1664, 0.0641, 0.2718], ["O", "2a", 0.2749, 0.3649, 0.6219], ["O", "2a", 0.3013, 0.0565, 0.098], ["O", "2a", 0.3174, 0.3833, 0.9719], ["O", "2a", 0.3552, 0.3903, 0.8134], ["O", "2a", 0.6682, 0.1233, 0.705], ["O", "2a", 0.7096, 0.1435, 0.9081], ["O", "2a", 0.7096, 0.1909, 0.5497], ["O", "2a", 0.7491, 0.4295, 0.4094], ["O", "2a", 0.8692, 0.4084, 0.2399], ["O", "2a", 0.8761, 0.3199, 0.0691]], "relaxed_in": "r²SCAN", "before_relaxation": {"source": "a calculated one from the Materials Project", "space_group": "P2_1/c", "cell": {"a": 4.618, "b": 5.603, "c": 16.567, "beta": 91.6}, "sites": [["Cu", "2a", 0, 0, 0], ["Cu", "4e", 0.015, 0.1758, 0.2446], ["Cu", "4e", 0.0718, 0.5158, 0.0836], ["P", "4e", 0.4772, 0.0857, 0.8681], ["O", "4e", 0.1158, 0.5696, 0.819], ["O", "4e", 0.1507, 0.6791, 0.9861], ["O", "4e", 0.2605, 0.0733, 0.7909], ["O", "4e", 0.2962, 0.1452, 0.9428], ["O", "4e", 0.3363, 0.1356, 0.1286], ["O", "4e", 0.3387, 0.6878, 0.149]]}}, "values": {"formation_energy_eV_per_atom": -1.207, "energy_above_hull_meV_per_atom": 100, "cohesive_energy_eV_per_atom": 4.38, "band_gap_eV": 0.56, "gap_is_direct": true, "least_direct_gap_eV": 0.56, "density_g_per_cm3": 4.61, "volume_Å3_per_atom": 10.84, "magnetic_order": "antiferromagnetic", "kind_of_order_is_decided_in_this_method": false, "net_moment_μB_per_formula_unit": 0.0, "dimensions_of_bonding": 3, "is_polar": true, "nearest_neighbours_Å": {"P–O": 1.51, "Cu–O": 1.8}, "neighbours": {"Cu1": "6 O (4 at 1.80 to 1.98 and 2 at 2.28 Å) [CuO₆ octahedron, uneven bonds, angles 79 to 102°]", "Cu2": "5 O (4 at 1.87 to 2.04 and 1 at 2.57 Å) [distorted CuO₅ square pyramid; 1 more O at 2.97 Å]", "Cu3": "6 O at 1.94 to 2.01 Å [CuO₆ octahedron, angles 75 to 103°]", "Cu4 and Cu5": "4 O at 1.82 to 1.89 Å [CuO₄ square, angles 82 to 100°]", "P1 and P2": "4 O at 1.51 to 1.60 Å", "O1, O2, O11 and O12": "3 Cu at 1.80 to 2.04 Å", "O3": "1 P at 1.53 Å and 2 Cu at 1.96 and 2.57 Å", "O4 and O10": "1 P at 1.57 to 1.60 Å and 2 Cu at 1.86 to 2.00 Å", "O5 and O9": "1 P at 1.52 Å and 2 Cu (1 at 1.98 to 1.99 and 1 at 2.28 Å)", "O6, O7 and O8": "1 P at 1.51 to 1.54 Å and 1 Cu at 1.87 to 1.89 Å (P–O–Cu 122 to 137°)"}, "shortest_distances_of_other_pairs_Å": {"Cu–Cu": 2.73}, "lowest_mixture_of_other_formulas": [{"formula": "Cu3(PO4)2", "space_group": "P-1", "share_of_atoms": 0.684, "formation_energy_eV_per_atom": -1.667, "structure_is_from": "the Materials Project"}, {"formula": "Cu3O4", "space_group": "P2_1/c", "share_of_atoms": 0.246, "formation_energy_eV_per_atom": -0.668, "structure_is_by_analogy": true}, {"formula": "O2", "space_group": "C2/m", "share_of_atoms": 0.07, "formation_energy_eV_per_atom": -0.028, "structure_is_from": "the Materials Project"}], "energy_above_that_mixture_meV_per_atom": 100}, "measured": ["Measured on Cu5P2O12 (P21/c): volume 11.51 Å³/atom (diffraction)."], "notes_on_the_results": {"notes": ["The crystal's relaxation began in space group P2_1/c with 38 atoms in the primitive cell, and didn't keep that symmetry.", "Through its 4 to 6 O, each Cu shares edges with 0 to 3 Cu, and corners with 1 to 5 Cu (Cu–O–Cu 107 to 123°) and 1 to 4 P. Through its 4 O, P1 shares corners with 7 Cu. Through its 4 O, P2 shares corners with 6 Cu.", "Another structure of this formula, one from the Materials Project in space group P-1, lies 8 meV per atom below the crystal. That structure has a formation energy of −1.215 eV per atom and 10.8 Å³ per atom, and is listed with 19 atoms in its primitive cell. On its own mesh of k-points, that structure's gap is 0.2 eV in r²SCAN (a full calculation may find another magnetic order, and a gap that differs by about 1 eV). The Materials Project or the COD lists a sample in that space group.", "The magnetic order is undecided, since the lowest states are too close to rank with confidence.", "Without a U, the gap in r²SCAN of a compound with moments on an open d shell can be several times too narrow."]}, "run_times": {"relaxation_and_ground_state": ["The learned potential PET-MAD, first guess at the structure, which DFT may not use (38 atoms): 16 s on 4 vCPUs (Intel Xeon).", "r²SCAN single point, 44 runs: from 9 s (38 atoms, 24 k-points, spin-polarised) to 3.9 min (76 atoms, 128 k-points, spin-polarised) on 16 vCPUs, summing to 52 min.", "r²SCAN relaxation, 10 runs: from 66 s (38 atoms, 100 k-points, spin-polarised, 9 steps) to 15 min (76 atoms, 48 k-points, spin-polarised, 27 steps) on 16 vCPUs, summing to 44 min.", "r²SCAN single point with band energies, 2 runs (76 atoms, 128 k-points, spin-polarised): 11 min (bands at 39 k-points) and 13 min (bands at 75 k-points) on 16 vCPUs (Intel Xeon).", "Together these used 32 vCPU-hours."]}}